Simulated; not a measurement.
{"formula": "Zr4NiRu3", "space_group": "Pmmm", "property": "magnetic moments under pressure", "method": {"name": "r²SCAN, from cells of slightly less and more volume with the shape and atoms relaxed, at 0 K", "program": "dft", "known_error": "In our tests of r²SCAN on three strongly magnetic metals, the net moment's fall with pressure was within 12% of the measured one in two of them, but three times too small in YFe₂, and in 29 crystals whose d ln m/d ln V was 1 or more, another meta-GGA found no magnetic order in half, and typically differed by a factor of two in the rest."}, "notes": ["The remaining notes are on the crystal's structure and ground state.", "r²SCAN can give a metal moments that are too large, or that the real one lacks, and can choose the wrong order."], "structure": {"cell": {"a": 3.251, "b": 4.592, "c": 9.183}, "sites": [["Zr", "1a", 0, 0, 0], ["Zr", "1c", 0, 0, 0.5], ["Zr", "2r", 0, 0.5, 0.2474], ["Ni", "1f", 0.5, 0.5, 0], ["Ru", "1h", 0.5, 0.5, 0.5], ["Ru", "2s", 0.5, 0, 0.2491]], "relaxed_in": "r²SCAN", "starting_structure": "a calculated one from the Alexandria database"}, "values": {"log_moment_slope_with_log_volume": 1.68, "hydrostatic_bulk_modulus_GPa": 176}, "ground_state": {"method": "r²SCAN", "program": "dft", "energy_above_hull_meV_per_atom": 50, "magnetic_order": "antiferromagnetic"}, "notes_on_the_results": {"notes": ["With 2% less and more volume (steps of 0.02 in ln V), and the shape and atoms relaxed, in the same magnetic order, the pressure changes by +3.66 and −3.37 GPa, which is a bulk modulus of 176 GPa. Each 1% of volume changes a by 0.34%, b by 0.33% and c by 0.34%.", "The integral of the spin density's size, which is 0.17 μB per atom, changes by −3.48% when squeezed and by +3.26% when stretched, so d ln m/d ln V is 1.68."]}, "run_times": {"this_property": ["r²SCAN relaxation in a fixed cell, 6 runs (16 atoms, 320 k-points, spin-polarised): from 20 s (1 step) to 2.0 min (3 steps) on 16 vCPUs, summing to 6.5 min."]}}